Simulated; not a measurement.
{"formula": "Hf6SnBi", "space_group": "Pm-3", "property": "electric field gradients and quadrupole couplings", "method": {"name": "r²SCAN", "program": "dft", "known_error": "In our tests on 74 crystals, 83 quadrupole couplings of various elements lay typically 10% from the measured ones, and within 25% four times in five, though small ones can be far off."}, "notes": ["The gradients are for atoms at rest. Vzz is the tensor's principal value of largest size. A coupling is the size of eQVzz/h, for the isotope's tabulated quadrupole moment Q (Stone, IAEA, INDC(NDS)-0833, 2021).", "Spin–orbit coupling is left out, which can move the gradients at and beside Hf, Sn and Bi. In our tests it moved some heavy elements' by next to nothing, and Bi's in Bi₂Se₃ by over half."], "caution": "Some of these results are doubtful; see the notes after them.", "structure": {"cell": {"a": 5.598}, "sites": [["Hf", "6f", 0.2476, 0, 0.5], ["Sn", "1a", 0, 0, 0], ["Bi", "1b", 0.5, 0.5, 0.5]], "relaxed_in": "r²SCAN", "starting_structure": "a calculated one from the Alexandria database"}, "values": {"sites": {"Hf": {"Vzz_1e21_V_per_m2": -9.66, "asymmetry": 0.85, "Vzz_axis": "along ⟨100⟩", "isotope": "177Hf", "quadrupole_coupling_size_MHz": 788, "highest_NQR_line_MHz": 156}, "Sn": {"Vzz_1e21_V_per_m2": 0.0}, "Bi": {"Vzz_1e21_V_per_m2": 0.0}}}, "ground_state": {"method": "r²SCAN", "program": "dft", "energy_above_hull_meV_per_atom": 75, "magnetic_order": "none"}, "notes_on_the_results": {"notes": ["Where the asymmetry is near 1, Vzz's sign and axis say little.", "The remaining notes are on the crystal's structure and ground state.", "The crystal's relaxation began in space group R-3 with 8 atoms in the primitive cell, and ended within 0.03 Å of the higher symmetry of space group Pm-3."]}, "run_times": {"this_property": ["r²SCAN single point with electric field gradients, 2 runs (8 atoms): 43 s (1,024 k-points) and 56 s (2,662 k-points) on 16 vCPUs (Intel Xeon)."]}}